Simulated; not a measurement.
{"formula": "BaAu2GeSe2S2", "space_group": "C2", "property": "Pockels effect", "method": {"name": "r²SCAN perturbation theory for χ⁽²⁾, the Raman tensors and the Born charges, and r²SCAN+rVV10 finite displacements for the vibrations at Γ, in a clamped cell at 0 K and at low optical frequency", "program": "The DFT code, with our own scripts for combining those by Veithen, Gonze and Ghosez's formula", "known_error": "In our tests on three crystals whose gaps in r²SCAN are under 1.5 eV, CdSe's r was 0.9 times the measured one, GaAs's 1.4 times, and CuCl's had the wrong sign."}, "notes": ["r is in Voigt's notation, with x along a, y along b and z normal to both. Symmetry gives the entries that aren't listed, and all change sign in the inverted crystal.", "Each largest value is over all polarisations of the light and directions of the field. The field's sense, which isn't given, is the one that makes r positive, and its parts' signs follow that.", "A field E changes the refractive index n by −n³rE/2.", "The electrons' and the ions' parts are given for the six largest entries only.", "The values leave out spin–orbit coupling."], "caution": "The crystal's structure or ground state is in some doubt; see the notes after the results.", "values": {"largest_r_pm_per_V": 6.45, "largest_n3r_pm_per_V": 104, "largest_n3r_over_the_permittivity_along_the_field_pm_per_V": 7.7, "of_the_largest_r": {"light_polarised": "at θ = 69° from z and φ = 49° from x", "field": "at θ = 41° from z and φ = −168° from x", "electrons_part_pm_per_V": 1.97, "ions_part_pm_per_V": 4.47, "clamped_permittivity_along_the_field": 13.5, "vibrations_that_give_most": [{"frequency_cm-1": 32, "part_pm_per_V": 5.5, "kinetic_energy": "52% on Ba, 23% on Au and 17% on Se"}, {"frequency_cm-1": 51, "part_pm_per_V": -1.11, "kinetic_energy": "83% on Au and 15% on Ba"}]}, "of_the_largest_n3r_over_the_permittivity": {"light_polarised": "at θ = 69° from z and φ = 51° from x", "field": "at θ = 31° from z and φ = −167° from x", "refractive_index": 2.523, "r_pm_per_V": 6.34, "electrons_part_pm_per_V": 1.9, "ions_part_pm_per_V": 4.44, "clamped_permittivity_along_the_field": 13.2, "vibrations_that_give_most": [{"frequency_cm-1": 32, "part_pm_per_V": 5.39, "kinetic_energy": "52% on Ba, 23% on Au and 17% on Se"}, {"frequency_cm-1": 51, "part_pm_per_V": -0.98, "kinetic_energy": "83% on Au and 15% on Ba"}]}, "r_pm_per_V": {"r61": -4.15, "r43": 3.75, "r12": -3.71, "r63": 3.41, "r32": 1.57, "r52": 1.24, "r41": -1.16, "r22": -0.56}, "electrons_parts_pm_per_V": {"r61": -1.97, "r43": 1.13, "r12": -1.86, "r63": 0.99, "r32": 1.13, "r52": 0.71}, "ions_parts_pm_per_V": {"r61": -2.18, "r43": 2.63, "r12": -1.85, "r63": 2.42, "r32": 0.44, "r52": 0.53}, "refractive_indices_for_light_polarised": {"at θ = 52° from z and φ = 0° from x": 2.467, "along b": 2.574, "along c": 2.779}}, "structure": {"cell": {"a": 10.296, "b": 7.807, "c": 6.536, "beta": 127.5}, "sites": [["Ba", "2a", 0, 0, 0], ["Au", "4c", 0.1781, 0.4825, 0.16], ["Ge", "2b", 0, 0.487, 0.5], ["Se", "4c", 0.1684, 0.6654, 0.4557], ["S", "4c", 0.1619, 0.3191, 0.8477]], "relaxed_in": "r²SCAN+rVV10", "starting_structure": "a calculated one from the Open Quantum Materials Database"}, "ground_state": {"method": "r²SCAN+rVV10", "program": "dft", "energy_above_hull_meV_per_atom": 29, "magnetic_order": "none"}, "notes_on_the_results": {"notes": ["The electrons' response keeps r²SCAN's own gap, which is about 1.0 eV on its k-mesh, though a mesh can miss the band edges. The cell is clamped, as above its acoustic resonances, so the part that a piezoelectric strain adds is left out.", "An assumed error of 0.06 eV/Å² in the force constants could change the largest r by about 0.86 pm/V.", "The product n³r is largest for about the same light and field as r.", "An assumed error of 0.06 eV/Å² in the force constants could change the r in the largest n³r over the permittivity by about 0.83 pm/V.", "The remaining notes are on the crystal's structure and ground state.", "At its size, the gap in r²SCAN+rVV10 is typically 20 to 40% too narrow, by our tests, and can be under half the real one."]}, "run_times": {"this_property": ["r²SCAN DFPT Raman tensors and χ⁽²⁾ with their ground state (8 atoms, 4×4×4 k-mesh, 7×7×7 k-mesh for the density and further k-points of its own for the field's response): 5.5 min on 16 vCPUs (AMD EPYC).", "r²SCAN+rVV10 finite-difference Γ-point phonons with their ground state (8 atoms, 108 k-points): 2.0 min on 16 vCPUs (AMD EPYC).", "r²SCAN DFPT permittivity and Born charges with their ground state (8 atoms, 108 k-points, further k-points of its own for the field's response): 46 s on 16 vCPUs (AMD EPYC).", "Together these used 2.2 vCPU-hours."]}}